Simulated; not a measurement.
{"formula": "RhIr2", "space_group": "P-3m1", "property": "orbital make-up of the electronic states", "method": {"name": "r²SCAN, with Löwdin's projections of the states", "program": "our DFT code", "known_error": "In our tests on 61 crystals, our DFT code and VASP agreed within 0.05 eV on a centre and 1 point on a share nine times in ten, but another choice of orbitals often changes a share by 10 to 60% of itself, and typically moves a centre by 0.1 eV, or by 0.3 for an early metal's d and 0.7 for a metal's p."}, "notes": ["Our DFT code projects the states on free atoms' orbitals, made orthogonal by Löwdin's method, and our own script averages over energy, so counts and shares are approximate.", "A shell's centre is the mean energy of the middle 80% of its filled states, over all its element's atoms, and its marks are the means around their 10% and 90% points. Its count includes its share of the bonds, so a formally empty shell has one too.", "Energies are from the Fermi level, and states are counted down to −12 eV. A shell may have gaps between its marks, so its centre is a mean and needn't be a level. Weight in a distant band can pull a mark far out, and the centre too.", "Densities of states are of both spins, and are converged to about 5%, except beside narrow peaks and in dips. Those at the Fermi level are averaged over about 0.1 eV, so beside a steep edge they take in its tail.", "The rest of the states lies in shells that aren't named, such as most elements' outer s, or in no orbital, as between the atoms. Most metals' empty p shells aren't projected on, so their neighbours' counts and shares take in part of that weight.", "These states are calculated without spin–orbit coupling, which would split Ir 5d."], "caution": "The crystal's structure or ground state is in some doubt; see the notes after the results.", "structure": {"cell": {"a": 2.708, "c": 6.633}, "sites": [["Rh", "1a", 0, 0, 0], ["Ir", "2d", "1/3", "2/3", 0.3338]], "relaxed_in": "r²SCAN", "starting_structure": "a calculated one from the Alexandria database"}, "values": {"filled_shells": {"Rh 4d": {"electrons_per_atom": 8.2, "centre_eV": -3.24, "lower_mark_eV": -5.9, "upper_mark_eV": -0.8}, "Ir 5d": {"electrons_per_atom": 7.8, "centre_eV": -3.93, "lower_mark_eV": -6.8, "upper_mark_eV": -0.9}}, "states_at_the_fermi_level_per_eV_per_atom": 0.92, "mean_states_per_eV_per_atom_in_ranges_from_the_fermi_level": {"−1.5 to 0 eV": 0.99, "−0.3 to 0 eV": 0.97, "0 to 0.3 eV": 1.03, "0 to 1.5 eV": 1.08}, "shares_at_the_fermi_level_percent": {"Ir 5d": 58, "Rh 4d": 37, "the rest": 5}, "states_at_the_fermi_level_per_eV_per_atom_of_its_element": {"Rh 4d": 1.02, "Ir 5d": 0.8}}, "ground_state": {"method": "r²SCAN", "program": "our DFT code", "energy_above_hull_meV_per_atom": 10, "magnetic_order": "none"}, "notes_on_the_results": {"notes": ["Within 1.5 eV of the Fermi level the density of states, per eV and atom and averaged over about 0.1 eV, is highest (1.58) at +0.65 eV. Within 1.5 eV of the Fermi level it is lowest (0.32) at the upper end of that range.", "The remaining notes are on the crystal's structure and ground state.", "The crystal lies 10 meV per atom above another structure of this formula, one from Alexandria in space group Immm."]}, "run_times": {"this_property": ["Our DFT code, r²SCAN single point with density of states (3 atoms, 1,350 k-points, 7,840-point k-mesh for the density of states): 17 s on 4 vCPUs (AMD EPYC)."]}}